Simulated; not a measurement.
{"formula": "BaZrSe3", "space_group": "Pnma", "property": "orbital make-up of the electronic states", "method": {"name": "r²SCAN+rVV10, with Löwdin's projections of the states", "program": "our DFT code", "known_error": "In our tests on 61 crystals, our DFT code and VASP agreed within 0.05 eV on a centre and 1 point on a share nine times in ten, but another choice of orbitals often changes a share by 10 to 60% of itself, and typically moves a centre by 0.1 eV, or by 0.3 for an early metal's d and 0.7 for a metal's p."}, "notes": ["Our DFT code projects the states on free atoms' orbitals, made orthogonal by Löwdin's method, and our own script averages over energy, so counts and shares are approximate.", "A shell's centre is the mean energy of the middle 80% of its filled states, over all its element's atoms, and its marks are the means around their 10% and 90% points. Its count includes its share of the bonds, so a formally empty shell has one too.", "Energies are from the valence-band top, and states are counted down to −17 eV. A shell may have gaps between its marks, so its centre is a mean and needn't be a level. Weight in a distant band can pull a mark far out, and the centre too.", "The shares of the highest filled and the lowest empty state are means over any states that are degenerate with them. Those within 0.3 eV can differ, since a flatter band nearby can outweigh that state.", "The rest of the states lies in shells that aren't named, such as most elements' outer s, or in no orbital, as between the atoms. Most metals' empty p shells aren't projected on, so their neighbours' counts and shares take in part of that weight.", "The empty d shell of Ba is projected on for the shares, and not for the counts.", "The d shell of Ba is wide enough to take in part of the neighbours' states, so its weight in the filled states can be too high.", "These states are calculated without spin–orbit coupling, which would split Ba 5p and Se 4p."], "caution": "The crystal's structure or ground state is in some doubt; see the notes after the results.", "structure": {"cell": {"a": 9.061, "b": 4.034, "c": 14.956}, "sites": [["Ba", "4c", 0.0675, 0.25, 0.1741], ["Zr", "4c", 0.3362, 0.25, 0.9401], ["Se", "4c", 0.2124, 0.25, 0.7854], ["Se", "4c", 0.3325, 0.25, 0.5053], ["Se", "4c", 0.4743, 0.25, 0.1062]], "relaxed_in": "r²SCAN+rVV10", "starting_structure": "a calculated one from the Alexandria database"}, "values": {"filled_shells": {"Ba 5p": {"electrons_per_atom": 6.0, "centre_eV": -12.83, "lower_mark_eV": -13.6, "upper_mark_eV": -11.8}, "Zr 4d": {"electrons_per_atom": 2.6, "centre_eV": null, "lower_mark_eV": null, "upper_mark_eV": -1.5}, "Se 4p": {"electrons_per_atom": 4.9, "centre_eV": -2.36, "lower_mark_eV": -3.9, "upper_mark_eV": -1.0}}, "shares_within_0.3_eV_of_the_valence_band_top_percent": {"Se 4p": 91, "Zr 4d": 6, "Ba 5d": 1, "the rest": 2}, "shares_within_0.3_eV_of_the_conduction_band_bottom_percent": {"Zr 4d": 69, "Ba 5d": 14, "Se 4p": 11, "the rest": 7}, "shares_of_the_highest_filled_state_percent": {"Se 4p": 88, "Zr 4d": 8, "Ba 5d": 2, "the rest": 2}, "shares_of_the_lowest_empty_state_percent": {"Zr 4d": 60, "Ba 5d": 22, "Se 4p": 12, "the rest": 6}}, "ground_state": {"method": "r²SCAN+rVV10", "program": "our DFT code", "energy_above_hull_meV_per_atom": 0, "magnetic_order": "none"}, "notes_on_the_results": {"notes": ["Part of Zr 4d lies far down, among the s bands, which pull its lower mark down to −9.0 eV, and can pull its centre too, which comes out at −3.13 eV, so neither is given as a value.", "The highest energy at which Ba 5p holds most of the states is −12.62 eV, with no empty range between that and the next filled states.", "The remaining notes are on the crystal's structure and ground state.", "At its size, the gap in r²SCAN+rVV10 is typically 20 to 40% too narrow, by our tests, and can be under half the real one."]}, "run_times": {"this_property": ["Our DFT code, r²SCAN+rVV10 single point with density of states, 2 runs (20 atoms, 84 k-points, 336-point k-mesh for the density of states): 85 to 86 s each on 16 vCPUs (AMD EPYC).", "Of these, the runs added for the analysis of the shells (methods run: r²SCAN+rVV10) used 23 vCPU-minutes.", "Of these, the runs added for the analysis of the band edges (methods run: r²SCAN+rVV10) used 23 vCPU-minutes.", "A calculation may also rest on runs that weren't added for it."]}}